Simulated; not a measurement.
{"formula": "K2PbUTe4", "space_group": "P2/m", "property": "effective masses", "method": {"name": "r²SCAN+rVV10 without spin–orbit coupling or phonons, as the bare bands' conductivity masses, averaged over each edge's carriers at 300 K", "program": "The DFT code and BoltzTraP2 26.3.1"}, "notes": ["A carrier's mass is the harmonic mean over directions.", "The distance to the next band is the least at one k-point, among the states within 0.1 eV of the edge.", "The moments are held in their order, which a real crystal may have lost at 300 K. Another order, even of nearly the same energy, can halve or double a heavy mass.", "Values are capped at 50 mₑ. A heavier mass is only rough, and the interpolation's noise can make it far too light.", "In reality an actinide's 5f bands are much changed by spin–orbit coupling and by correlation, which are left out, so the figures for any edge that is made of them are only a rough guide.", "The remaining notes are on the crystal's structure and ground state.", "A partly filled 5f shell has several states in r²SCAN, and a calculation can end in one that is up to 0.1 eV per atom above the lowest, with another gap and another ranking of the magnetic orders.", "The ground state's moments on uranium are the spins alone, without the orbital moments that spin–orbit coupling brings. The real moments on uranium, and their order, may be quite different, or they may vanish.", "With moments on an open 5f shell, the gap in r²SCAN+rVV10 was typically one to two thirds of HSE06's in our tests, both without spin–orbit coupling, which may narrow them.", "With spin–orbit coupling a gap in r²SCAN+rVV10 is usually too narrow, so it needn't be nearer the real one than the gap without.", "r²SCAN+rVV10 can choose the wrong magnetic order, or give one to a crystal that really has none."], "caution": "Some of these results are doubtful; see the notes after them.", "structure": {"cell": {"a": 8.001, "b": 4.598, "c": 8.414, "beta": 107.89}, "sites": [["K", "1a", 0, 0, 0], ["K", "1e", 0.5, 0.5, 0], ["Pb", "1f", 0, 0.5, 0.5], ["U", "1g", 0.5, 0, 0.5], ["Te", "2m", 0.2575, 0, 0.715], ["Te", "2n", 0.2746, 0.5, 0.2873]], "relaxed_in": "r²SCAN+rVV10", "starting_structure": "a calculated one from the Alexandria database"}, "values": {"electron_mass_mₑ": 6.9, "electron_masses_by_direction_mₑ": {"along b": 2.6, "at 3° from [10−1]": 24, "along [101]": "over 50"}, "electron_density_of_states_mass_mₑ": 6.1, "effective_density_of_conduction_states_at_300_K_per_cm3": 3.8e+20, "distance_to_the_next_conduction_band_of_its_spin_eV": 0.22, "hole_mass_mₑ": 1.3, "hole_masses_by_direction_mₑ": {"along b": 0.44, "along [101]": 43, "at 3° from [10−1]": "over 50"}, "hole_density_of_states_mass_mₑ": 3.4, "effective_density_of_valence_states_at_300_K_per_cm3": 1.6e+20, "distance_to_the_next_valence_band_of_its_spin_eV": 0.27}, "ground_state": {"method": "r²SCAN+rVV10", "program": "dft", "energy_above_hull_meV_per_atom": 0, "magnetic_order": "antiferromagnetic"}, "notes_on_the_results": {"notes": ["Electrons: 2.58 mₑ along b, 23.5 at 3° from [10−1] and 310 along [101], with a harmonic mean of 6.93. Their density-of-states mass, with all bands and valleys, is 6.11 mₑ. At the edge's own wavevector, the next band of its spin lies 0.28 eV higher. Among the states within 0.1 eV of the edge, that vertical distance falls to about 0.22 eV.", "Holes: 0.44 mₑ along b, 43.0 along [101] and 2100 at 3° from [10−1], with a harmonic mean of 1.32. Their density-of-states mass, with all bands and valleys, is 3.37 mₑ. At the edge's own wavevector, the next band of its spin lies 0.38 eV lower. Among the states within 0.1 eV of the edge, that vertical distance falls to about 0.27 eV.", "The gap of these bands, 0.53 eV, is well under HSE06's, 1.55, so their edges may be other states than the real ones, or have other shapes.", "The magnetic cell is twice as large as the crystal's primitive cell. That folds the bands, so the next band can be the same one, brought from another wavevector."], "on_the_method": {"known_error": "We have no test on magnets or on bands as narrow as its electrons', whose masses depend strongly on the functional, and whose real carriers often hop as small polarons."}}, "run_times": {"this_property": ["r²SCAN+rVV10 single point with band energies, 5 runs (16 atoms, 64 k-points, spin-polarised): from 2.8 min (bands at 33 k-points) to 8.4 min (bands at 320 k-points) on 16 vCPUs (Intel Xeon), summing to 25 min.", "BoltzTraP2, band interpolation and Boltzmann transport (16 atoms, 12 bands, 342 irreducible k-points): 6 s on 4 vCPUs (Intel Xeon).", "Together these used 6.5 vCPU-hours."]}}